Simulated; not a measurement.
{"formula": "Ti2W2C3", "space_group": "C2/m", "property": "Bader charges", "method": {"name": "r²SCAN, with Bader's analysis of the density", "program": "our DFT code", "known_error": "In our tests on over 100 crystals, our DFT code's and VASP's mean charges of an element differed by 0.01 e in the median, and by about 0.3 e at most, in perchlorates, where our DFT code's match a calculation with all the electrons."}, "notes": ["Sites are numbered by element in the order of the structure's list, and are given only where an element's atoms differ by 0.05 e or more.", "A Bader charge is not an oxidation state: in a salt it's usually smaller, and in an alloy it also counts how the atoms share the space.", "Our own script averages the atoms' charges, and gives any maximum of the density on a bond between two like atoms of a non-metal or metalloid to those atoms.", "Electrons between the atoms, as in an electride, count as an atom's unless the density has a maximum there.", "The values leave out spin–orbit coupling."], "values": {"mean_charges_e": {"Ti": 1.66, "W": 1.0, "C": -1.77}, "charges_of_unlike_sites_e": {"C1": -1.83, "C2": -1.74}, "mean_basin_volumes_Å3": {"Ti": 8.3, "W": 15.0, "C": 10.7}}, "structure": {"cell": {"a": 10.062, "b": 3.038, "c": 5.25, "beta": 101.19}, "sites": [["Ti", "4i", 0.3739, 0, 0.1255], ["W", "4i", 0.1291, 0, 0.3651], ["C", "2a", 0, 0, 0], ["C", "4i", 0.2518, 0, 0.7532]], "relaxed_in": "r²SCAN", "starting_structure": "a calculated one, made by putting other elements into a structure from the Materials Project or the Crystallography Open Database and relaxing it with the learned potential PET-OMat"}, "ground_state": {"method": "r²SCAN", "program": "our DFT code", "energy_above_hull_meV_per_atom": 57, "magnetic_order": "none"}, "run_times": {"this_property": ["Our DFT code, r²SCAN single point with Bader charges (7 atoms, 1,024 k-points): 45 s on 4 vCPUs (Intel Xeon)."]}}